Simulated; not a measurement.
{"formula": "ScTiPdPt", "space_group": "F-43m", "property": "optical response and colour of a metal", "method": {"name": "r²SCAN", "program": "dft", "known_error": "In our tests on 21 metals, its reflectance near 633 nm missed the measured one by 4 percentage points in the median, but by 19 to 28 in copper, TiN and AuAl₂, and in an earlier test by 38 in VN."}, "notes": ["The spectrum is that of independent particles, without local fields or spin–orbit coupling. The free electrons' damping isn't calculated, but taken as 0.1 eV. The transitions between bands are smeared by 0.1 eV, and their lifetimes, which would smooth peaks and dips, are left out.", "A reflectance is a flat surface's at normal incidence, and the colour is that of its mirror reflection in daylight. They and ε are means over polarisations. The film is free-standing and has that mean ε, and the sunlight is AM1.5G. The sphere is far smaller than the wavelength, and a value for a range is a mean over photon energy. The dip is the lowest clear local minimum from 390 to 750 nm, and its place is only rough.", "The lowest plasmon is taken as the first energy at which ε₁ rises through zero with an ε₂ under 2, or under 5 if that zero is sharp. The strongest peak of energy loss can lie far higher. Over 8 eV ε₁ often grazes zero, so the plasmon can be many eV wide, and another zero could have counted. Its energy hasn't been tested against measurement."], "structure": {"cell": {"a": 6.441}, "sites": [["Sc", "4a", 0, 0, 0], ["Ti", "4b", 0.5, 0.5, 0.5], ["Pd", "4c", 0.25, 0.25, 0.25], ["Pt", "4d", 0.75, 0.75, 0.75]], "relaxed_in": "r²SCAN", "starting_structure": "a calculated one from the Alexandria database"}, "values": {"unscreened_plasma_energy_of_free_electrons_eV": 4.88, "lowest_plasmon_eV": 11.29, "interband_onset_eV": null, "reflectance_percent": {"450 nm": 24, "550 nm": 44, "633 nm": 61, "650 nm": 63}, "permittivity_at_633_nm": {"ε1": -6.2, "ε2": 7.3}, "dip_in_reflectance": {"wavelength_nm": 480, "reflectance_percent": 23}, "interband_ε2": {"0.5 eV": 103, "0.75 eV": 37, "1 eV": 24, "1.25 eV": 20, "1.5 eV": 16, "2 eV": 6.7, "3 eV": 6.3, "5 eV": 13}, "plasmonic_quality_−ε1/ε2_at_633_nm": 0.85, "colour_CIELAB": {"L*": 72, "a*": 9, "b*": 26, "C*": 27}, "sunlight_absorbed_by_an_opaque_piece_percent": 40, "daylight_through_a_10_nm_film_percent": 54, "absorption_of_a_small_sphere_in_water_um2_per_um3": {"400 to 700 nm": 24, "700 to 1350 nm": 5.6}, "mean_interband_ε2_from_800_to_2500_nm": 32}, "ground_state": {"method": "r²SCAN", "program": "dft", "energy_above_hull_meV_per_atom": 106, "magnetic_order": "none"}, "notes_on_the_results": {"notes": ["The mean ε₁ first rises through zero at 2.42 eV, but with an ε₂ of 4.8 that is too damped to count as a plasmon. With such a loss a zero counts only if its width is under a fifth of its energy, and this one's width is 0.61 eV. The lowest zero that is sharp, or has little loss, is the plasmon at 11.29 eV.", "Up to 8 eV, the mean ε₂ of the transitions between bands has local peaks of 19 at 4.4 eV and 7.4 at 7.4 eV. It is already over 1 at 0.3 eV, the lowest energy that is looked at, so no onset is given. A clear window, in which it stays under 1 just above the plasmon, is looked for only where the plasmon lies under 5 eV.", "Between 0.5 and 5 eV, a small sphere of it in water absorbs with its most prominent peak at 2.32 eV, where its cross-section for each volume is 40 μm² per μm³ and ε is −1.5 + 5.5i. The sphere's plasmon needs ε₁ near −3.5 and a small ε₂."]}, "run_times": {"this_property": ["r²SCAN single point with independent-particle optics (4 atoms, 1,024 k-points, 72 bands, k·p interpolation between the k-points): 17 s on 4 vCPUs (AMD EPYC)."]}}